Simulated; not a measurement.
{"formula": "Nb3Rh3Pd2", "space_group": "Pmmm", "property": "orbital make-up of the electronic states", "method": {"name": "r²SCAN, with Löwdin's projections of the states", "program": "our DFT code", "known_error": "In our tests on 61 crystals, our DFT code and VASP agreed within 0.05 eV on a centre and 1 point on a share nine times in ten, but another choice of orbitals often changes a share by 10 to 60% of itself, and typically moves a centre by 0.1 eV, or by 0.3 for an early metal's d and 0.7 for a metal's p."}, "notes": ["Our DFT code projects the states on free atoms' orbitals, made orthogonal by Löwdin's method, and our own script averages over energy, so counts and shares are approximate.", "A shell's centre is the mean energy of the middle 80% of its filled states, over all its element's atoms, and its marks are the means around their 10% and 90% points. Its count includes its share of the bonds, so a formally empty shell has one too.", "Energies are from the Fermi level, and states are counted down to −12 eV, or −17 for Nb 4d. A shell may have gaps between its marks, so its centre is a mean and needn't be a level. Weight in a distant band can pull a mark far out, and the centre too.", "Densities of states are of both spins, and are converged to about 5%, except beside narrow peaks and in dips. Those at the Fermi level are averaged over about 0.1 eV, so beside a steep edge they take in its tail.", "The rest of the states lies in shells that aren't named, such as most elements' outer s, or in no orbital, as between the atoms. Most metals' empty p shells aren't projected on, so their neighbours' counts and shares take in part of that weight."], "values": {"filled_shells": {"Nb 4d": {"electrons_per_atom": 4.1, "centre_eV": -2.68, "lower_mark_eV": -5.3, "upper_mark_eV": -0.4}, "Rh 4d": {"electrons_per_atom": 8.2, "centre_eV": -2.98, "lower_mark_eV": -5.1, "upper_mark_eV": -1.1}, "Pd 4d": {"electrons_per_atom": 9.1, "centre_eV": -3.96, "lower_mark_eV": -5.4, "upper_mark_eV": -1.8}}, "states_at_the_fermi_level_per_eV_per_atom": 0.76, "mean_states_per_eV_per_atom_in_ranges_from_the_fermi_level": {"−1.5 to 0 eV": 0.85, "−0.3 to 0 eV": 0.69, "0 to 0.3 eV": 0.75, "0 to 1.5 eV": 0.85}, "shares_at_the_fermi_level_percent": {"Nb 4d": 45, "Rh 4d": 34, "Pd 4d": 13, "the rest": 9}, "states_at_the_fermi_level_per_eV_per_atom_of_its_element": {"Nb 4d": 0.9, "Rh 4d": 0.68, "Pd 4d": 0.39}}, "structure": {"cell": {"a": 3.94, "b": 3.965, "c": 7.836}, "sites": [["Nb", "1a", 0, 0, 0], ["Nb", "2s", 0.5, 0, 0.2623], ["Rh", "1c", 0, 0, 0.5], ["Rh", "1f", 0.5, 0.5, 0], ["Rh", "1h", 0.5, 0.5, 0.5], ["Pd", "2r", 0, 0.5, 0.2551]], "relaxed_in": "r²SCAN", "starting_structure": "a calculated one from the Alexandria database"}, "ground_state": {"method": "r²SCAN", "program": "our DFT code", "energy_above_hull_meV_per_atom": 64, "magnetic_order": "none"}, "notes_on_the_results": {"notes": ["Within 1.5 eV of the Fermi level the density of states, per eV and atom and averaged over about 0.1 eV, is highest (1.23) at the lower end of that range. Within 1.5 eV of the Fermi level it is lowest (0.56) at +0.60 eV."]}, "run_times": {"this_property": ["Our DFT code, r²SCAN single point with density of states (8 atoms, 405 k-points, 2,601-point k-mesh for the density of states): 15 s on 16 vCPUs (AMD EPYC)."]}}